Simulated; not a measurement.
{"formula": "TiV4Cr", "space_group": "P2_1/m", "property": "relaxed structure and formation energy", "method": {"name": "r²SCAN", "program": "dft", "known_error": "On magnetic metals in our tests, it missed measured formation enthalpies by 0.08 eV per atom and volumes by 2% on average. Its competing phases and elements may have used any of our builds. Put on one zero, their energies agreed within 0.13 meV per atom in nine of ten, but about one magnetic run in fifty ended in another state."}, "notes": ["A learned potential took the relaxation's first steps, and DFT finished it. No distortion of lower symmetry was looked for, except any that an order of spins or orbitals brings, so the crystal may be unstable against one.", "The hull is built from a list of measured and predicted phases of these elements, in the same method. Most of those were relaxed by a learned potential and then loosely by DFT, which in a few left the potential's cell as it was.", "In our tests the cohesive energies of 22 transition metals missed by 0.4 eV per atom on average, and a compound carries its elements' errors in proportion.", "The states at the Fermi level are averaged over about 0.1 eV.", "A label such as V1 counts that element's sites, in the structure's order.", "The formation energy is relative to ω-Ti (lower in r²SCAN than its usual form), bcc V and antiferromagnetic bcc Cr.", "Our list of phases has no other structure of this formula, so none was compared.", "r²SCAN puts the magnetic metals Cr, Fe and Co too low in energy beside many of their compounds, so one that has been made can seem unstable, most of all where that element is among its competing phases. In our tests, the formation energies of CoSb, Co₂P, Zr₂Co, HfCo₂, FeGe, FeSi and Cr₃Si lay about 0.1 to 0.2 eV per atom above measured ones, but those of Pt's alloys with Cr or Fe (CrPt₃, FePt, FePt₃ and Fe₃Pt) lay about as far below.", "r²SCAN can give a metal moments that are too large, or that the real one lacks, and can choose the wrong order.", "r²SCAN's large moments on V made several metals' volumes over 5% too large in our tests."], "caution": "Some of these results are doubtful; see the notes after them.", "structure": {"cell": {"a": 5.334, "b": 4.255, "c": 7.981, "beta": 109.9}, "sites": [["Ti", "2e", 0.1305, 0.25, 0.2522], ["V", "2e", 0.1338, 0.25, 0.9175], ["V", "2e", 0.1208, 0.25, 0.587], ["V", "2e", 0.613, 0.25, 0.5784], ["V", "2e", 0.6286, 0.25, 0.9148], ["Cr", "2e", 0.6281, 0.25, 0.2469]], "relaxed_in": "r²SCAN", "before_relaxation": {"source": "a calculated one from the Alexandria database", "space_group": "P2_1/m", "cell": {"a": 5.232, "b": 4.376, "c": 7.509, "beta": 107.41}, "sites": [["Ti", "2e", 0.1277, 0.25, 0.2536], ["V", "2e", 0.1303, 0.25, 0.9124], ["V", "2e", 0.1327, 0.25, 0.5977], ["V", "2e", 0.6197, 0.25, 0.5661], ["V", "2e", 0.6226, 0.25, 0.9205], ["Cr", "2e", 0.6225, 0.25, 0.2455]]}}, "values": {"formation_energy_eV_per_atom": 0.039, "energy_above_hull_meV_per_atom": 47, "cohesive_energy_eV_per_atom": 4.44, "band_gap_eV": 0.0, "states_at_fermi_level_per_eV_per_atom": 0.78, "unenhanced_sommerfeld_coefficient_mJ_per_K2_per_mol_of_atoms": 1.84, "density_g_per_cm3": 5.92, "volume_Å3_per_atom": 14.2, "magnetic_order": "ferrimagnetic", "kind_of_order_is_decided_in_this_method": true, "net_moment_μB_per_formula_unit": 0.1, "dimensions_of_bonding": 3, "is_polar": false, "nearest_neighbours_Å": {"V–V": 2.55, "V–Cr": 2.62, "Ti–V": 2.64}, "neighbours": {"Ti": "12 V at 2.64 to 3.08 Å and 2 Cr at 2.67 Å", "V1": "8 V (5 at 2.60 to 2.69 and 3 at 3.10 to 3.15 Å), 3 Ti (2 at 2.66 and 1 at 2.68 Å) and 3 Cr (2 at 3.00 and 1 at 3.02 Å)", "V2": "8 V (5 at 2.62 to 2.69 and 3 at 3.06 to 3.09 Å), 3 Cr (2 at 2.62 and 1 at 3.07 Å) and 3 Ti (1 at 2.69 and 2 at 3.02 Å)", "V3": "8 V (5 at 2.55 to 2.69 and 3 at 3.09 to 3.15 Å), 3 Ti (2 at 2.64 and 1 at 2.97 Å) and 3 Cr (1 at 2.67 and 2 at 3.06 Å)", "V4": "8 V (5 at 2.60 to 2.69 and 3 at 3.06 to 3.09 Å), 3 Cr (2 at 2.62 and 1 at 2.65 Å) and 3 Ti (2 at 3.02 and 1 at 3.08 Å)", "Cr": "12 V (6 at 2.62 to 2.67 and 6 at 3.00 to 3.07 Å) and 2 Ti at 2.67 Å"}, "lowest_mixture_of_other_formulas": [{"formula": "TiV2", "space_group": "I4/mmm", "share_of_atoms": 0.5, "formation_energy_eV_per_atom": -0.016, "structure_is_from": "Alexandria"}, {"formula": "V", "share_of_atoms": 0.333}, {"formula": "Cr", "share_of_atoms": 0.167}], "energy_above_that_mixture_meV_per_atom": 47}, "notes_on_the_results": {"notes": ["In its magnetic order, a distortion shifts atoms by up to 0.06 Å, which is averaged out in the structure that is given."]}, "run_times": {"relaxation_and_ground_state": ["The learned potential PET-OMat, first guess at the structure, which DFT may not use (12 atoms): 11 s on 4 vCPUs (Intel Xeon).", "r²SCAN single point (12 atoms, 60 k-points, spin-polarised): 2.4 min on 4 vCPUs (Intel Xeon).", "r²SCAN relaxation, 6 runs (12 atoms, spin-polarised): from 20 s (252 k-points, 5 steps) to 5.2 min (252 k-points, 17 steps) on 16 vCPUs, summing to 8.0 min.", "r²SCAN single point (12 atoms, 270 k-points, light settings): 31 s on 4 vCPUs (Intel Xeon).", "r²SCAN single point, 71 runs (spin-polarised): from 7 s (12 atoms, 280 k-points, light settings) to 2.2 min (24 atoms, 140 k-points, light settings) on 16 vCPUs, summing to 34 min.", "r²SCAN single point with band energies (12 atoms, 560 k-points, bands at 360 k-points, spin-polarised): 95 s on 16 vCPUs (Intel Xeon).", "Together these used 12 vCPU-hours."]}}